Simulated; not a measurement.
{"formula": "RhInSn3", "space_group": "C2/m", "property": "Mössbauer parameters", "of": {"nucleus": "119Sn"}, "method": {"name": "r²SCAN", "program": "dft", "known_error": "In our tests its isomer shifts missed 27 measured ones by 0.12 mm/s on average, and its splittings were typically a quarter off, and too large for tin(II)."}, "notes": ["The parameters are for atoms at rest. Velocities are for the γ ray of 23.87 keV. The splitting has the sign of eQVzz, for the excited level's tabulated quadrupole moment Q of −132 mb (Stone, IAEA, INDC(NDS)-0833, 2021). A site's number counts its element's sites in the structure's order.", "The isomer shift is against CaSnO₃ or SnO₂, from the density at the nucleus by a straight line that is fitted to the measured shifts of 27 sites. How well it ranks similar crystals hasn't been tested.", "Spin–orbit coupling is left out, which can move the gradients at and beside In and Sn. In our tests it moved some heavy elements' by next to nothing, and Bi's in Bi₂Se₃ by over half.", "The remaining notes are on the crystal's structure and ground state.", "r²SCAN puts grey tin, the reference for Sn, about 0.1 eV per atom too far below white tin, the metal (against the real difference in Mehl et al., arXiv:2010.07168). So a metal's formation energy can be about 0.1 eV too high for each Sn atom, as our fit to measured intermetallics also finds, with a wide scatter. That changes its energy above the hull only where elemental Sn is a competing phase."], "structure": {"cell": {"a": 10.602, "b": 8.454, "c": 6.581, "beta": 126.77}, "sites": [["Rh", "4i", 0.2424, 0, 0.3724], ["In", "4i", 0.4466, 0, 0.2321], ["Sn", "4i", 0.0658, 0, 0.84], ["Sn", "8j", 0.2276, 0.3071, 0.2577]], "relaxed_in": "r²SCAN", "starting_structure": "a calculated one from the Alexandria database"}, "values": {"sites": {"Sn1": {"isomer_shift_mm_per_s": 2.39, "quadrupole_splitting_mm_per_s": -1.19, "Vzz_1e21_V_per_m2": 13.5, "asymmetry": 0.63, "Vzz_axis": "along b"}, "Sn2": {"isomer_shift_mm_per_s": 2.28, "quadrupole_splitting_mm_per_s": -1.29, "Vzz_1e21_V_per_m2": 14.7, "asymmetry": 0.58, "Vzz_axis": "at 89° to its shortest bond (to Rh)"}}, "mean_isomer_shift_mm_per_s": 2.32}, "ground_state": {"method": "r²SCAN", "program": "dft", "energy_above_hull_meV_per_atom": 125, "magnetic_order": "none"}, "notes_on_the_results": {"notes": ["By Löwdin's projections, Sn1's valence shell holds 1.54 s and 2.39 p electrons, of which the p orbital along the axis of Vzz holds 0.74 electrons, and the two across it 0.82 each on average; Sn2's valence shell holds 1.48 s and 2.43 p electrons, of which the p orbital along the axis of Vzz holds 0.75 electrons, and the two across it 0.84 each on average. These counts move charge from anions to cations, so they compare only between sites with like neighbours, and to about 0.03 electron. In our tests an imbalance of under 0.2 electron followed the gradient poorly. In a few test crystals an s electron was worth about +3.6 mm/s of shift, and a p electron −0.4."]}, "run_times": {"this_property": ["r²SCAN single point with electric field gradients, 2 runs (10 atoms): 13 s (768 k-points) and 42 s (1,600 k-points) on 16 vCPUs (AMD EPYC).", "r²SCAN single point (10 atoms, 360 k-points): 31 s on 16 vCPUs (Intel Xeon).", "Together these used 23 vCPU-minutes."]}}